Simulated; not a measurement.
{"formula": "CaMoO4", "space_group": "I4_1/a", "property": "doping limits", "method": {"name": "r²SCAN supercells of the charged native defects, at one k-point, corrected for their size, and set against HSE06's band edges, with the energies of some that come near setting a limit from a larger supercell of 144 atoms", "program": "VASP 6.6.1, with our DFT code for the band edges and the permittivity, and pydefect 0.10.1 for the correction", "known_error": "Where two crystals' limits differed by 0.75 eV or more, the one with the lower value had reached the higher measured carrier density in 26 of 26 p-type pairs, mostly against three oxides, and 36 of 47 n-type ones, and in wide gaps the limits can be too hopeful by 0.7 eV or more."}, "notes": ["The limits are from vacancies of Ca, Mo and O; the vacancy of a whole MoO₄ ion; interstitial Ca, Mo and O; the antisites O on Ca, O on Mo, Ca on O, Mo on O, Mo on Ca and Ca on Mo. Net charges are in brackets, with any spin. With its electrons paired, each is taken at its usual charges, or, if it has none, at growing charges of both signs, up to one that is too great for it, and beyond 4 only as far as its ions' full charges lead. Unpaired electrons are tried where one of those states has a level for them. A listed state needn't be the defect's stable one anywhere in the gap, and at a high charge may include carriers that the host traps beside it. No molecular ion was calculated as an interstitial. The supercell has 60 atoms, and its images lie 10.0 Å apart. There, at one mean-value k-point, away from Γ, VASP relaxed 89 defect structures with PBEsol, and then, with r²SCAN, each defect's best at each charge that it held. A relaxation stops, often at its first step in the second functional, once it is predicted to gain under 4 meV more in the first or 8 meV in the second, and that gain is counted. One that runs out of steps may have up to 50 meV left. The size correction (after Kumagai and Oba) uses a static permittivity of 9.5 to 11.6 by axis.", "A limit is the Fermi level at which the first of these native defects costs nothing, and says nothing of whether a dopant dissolves or is shallow.", "Aligned by the mean electrostatic potential, HSE06's valence-band top lies 0.70 eV below r²SCAN's, and its conduction-band bottom 0.38 eV above r²SCAN's, whose gap is 3.80 eV with the supercell's settings. HSE06 can make a gap this wide too narrow, and both limits too hopeful. In our tests the limits were up to 0.7 eV too hopeful in main-group oxides and nitrides, and the gaps fell shortest in salts, while those of titanates and a tantalate were about right. The chemical potentials are bounded by the crystal's competing phases, calculated in our DFT code with r²SCAN at 0 K, and by O₂ at 1000 K and 1 bar, with free energies from CODATA and the NIST-JANAF tables. Any lower form of its own formula is ignored.", "The remaining notes are on the crystal's structure and ground state.", "In a wide-gap oxide of Ti, V, Nb, Ta, Mo or W, the gap in r²SCAN is typically 0 to 15% below the measured edge of absorption, by our tests."], "caution": "Some of these results are doubtful; see the notes after them.", "values": {"host_band_gap_eV": 4.88, "p_type_limit_above_valence_band_eV": 1.24, "n_type_limit_below_conduction_band_eV": -0.37, "growth_for_these_limits": "the best for each doping", "are_only_lower_bounds": true}, "structure": {"origin_choice": 2, "cell": {"a": 5.226, "c": 11.382}, "sites": [["Ca", "4a", 0, 0.25, 0.125], ["Mo", "4b", 0, 0.25, 0.625], ["O", "16f", 0.1505, 0.0075, 0.7098]], "relaxed_in": "r²SCAN", "starting_structure": "a measured one from the Crystallography Open Database"}, "ground_state": {"method": "r²SCAN", "program": "our DFT code", "energy_above_hull_meV_per_atom": 0, "magnetic_order": "none"}, "notes_on_the_results": {"notes": ["With r²SCAN, VASP also relaxed the defects that come within 0.2 eV of setting a limit in a larger supercell, of 144 atoms whose images lie 12.5 Å apart, and corrected them likewise. That changed their energies by −0.09 eV for the MoO₄ vacancy (2+), +0.34 eV for Mo on Ca (3+, spin 1/2), +0.40 eV for Mo on Ca (4+), +0.13 eV for the Ca vacancy (2−) and +0.39 eV for Ca on Mo (4−). The results include those changes, while the structures and the other defects' energies are the first cell's. The first cell alone gave a p-type limit of 1.27 eV and an n-type limit of −0.28 eV. In our tests, doubling the cell once more moved such defects' pinning levels by 0.03 eV on average, either way, and by 0.16 at most.", "p-type limit: 1.24 eV, counted from the valence-band top into the gap. With the Fermi level there, the MoO₄ vacancy (2+) and Mo on Ca (3+, spin 1/2) cost nothing. This is in the growth that favours p-type doping most, with chemical potentials, counted from the elements at 0 K, of −7.14 eV for Ca, −4.99 eV for Mo and −1.10 eV for O, in equilibrium with O₂ gas at 1000 K and 1 bar.", "In that growth, with the Fermi level at the valence-band top, the formation energies, in the order in which the donors would pin it, are −2.49 eV for the MoO₄ vacancy (2+), −3.73 eV for Mo on Ca (3+, spin 1/2), −4.94 eV for Mo on Ca (4+), −1.73 eV for the O vacancy (2+), −3.70 eV for interstitial Mo (6+), −2.89 eV for interstitial Mo (5+, spin 1/2), −1.90 eV for Ca on O (4+), −2.13 eV for Mo on O (7+, spin 1/2), −0.91 eV for Mo on O (6+), −0.18 eV for Mo on O (5+, spin 1/2), 0.56 eV for Mo on O (4+), 0.60 eV for Ca on O (3+, spin 1/2), 0.65 eV for interstitial Ca (2+), 0.59 eV for the O vacancy (+, spin 1/2), 2.33 eV for Mo on O (3+, spin 1/2), 6.25 eV for O on Mo (3+, spin 3/2), 4.38 eV for O on Ca (2+), 4.42 eV for Ca on O (2+), 4.98 eV for Mo on O (2+), 7.06 eV for O on Mo (2+), 4.00 eV for interstitial Ca (+, spin 1/2), 4.45 eV for O on Ca (+, spin 1/2), 8.00 eV for O on Mo (+, spin 1/2), 8.07 eV for Mo on O (+, spin 1/2) and 8.12 eV for Ca on O (+, spin 1/2). For Mo on O (8+) there is only a rough estimate from PBEsol, by which it would pin the Fermi level later. Around the MoO₄ vacancy (2+), its 8 nearest Ca (at first 3.70 to 3.86 Å away) move about 0.1 Å outwards, and its 4 nearest Mo (at first 3.86 Å away) move about 0.1 Å inwards, counted from where the ion's middle was.", "n-type limit: −0.37 eV, counted from the conduction-band bottom into the gap, and so inside the band. Only with the Fermi level there would the Ca vacancy (2−) and Ca on Mo (4−) cost nothing. In a gap this wide, the error in that edge leaves it open whether n-type doping is hindered. This is in the growth that favours n-type doping most, with chemical potentials, counted from the elements at 0 K, of −3.49 eV for Ca, −0.12 eV for Mo and −3.23 eV for O, in equilibrium with solid CaMo₅O₈.", "In that growth, with the Fermi level at the conduction-band bottom, the formation energies, in the order in which the acceptors would pin it, are 0.74 eV for the Ca vacancy (2−), 1.49 eV for Ca on Mo (4−), 4.36 eV for the Mo vacancy (6−), 1.47 eV for interstitial O (2−), 3.53 eV for Ca on Mo (3−, spin 1/2), 6.25 eV for the Mo vacancy (5−, spin 1/2), 8.57 eV for O on Mo (6−), 8.74 eV for O on Mo (5−, spin 1/2), 5.44 eV for O on Ca (3−, spin 1/2), 8.20 eV for O on Ca (4−), 4.97 eV for Mo on O (2−), 10.06 eV for O on Mo (4−), 3.20 eV for interstitial O (−, spin 1/2), 6.46 eV for O on Ca (2−), 10.69 eV for O on Mo (3−, spin 1/2), 7.26 eV for Ca on O (2−), 4.02 eV for Mo on O (−, spin 1/2), 5.87 eV for Ca on O (−, spin 1/2), 13.00 eV for O on Mo (2−), 8.56 eV for O on Ca (−, spin 1/2) and 14.80 eV for O on Mo (−, spin 3/2). Where a defect costs more at a greater charge, by these energies it never takes that charge with the Fermi level in the gap. Around the Ca vacancy (2−), its 8 nearest O (at first 2.45 Å away) move about 0.15 Å outwards.", "O on Ca (4+), O on Ca (3+) and O on Mo (4+) are left out, since each doesn't hold that charge here, and takes electrons from the valence band or from distant atoms. O on Mo (8−), O on Mo (7−), Ca on O (4−), Ca on O (3−), Mo on O (4−) and Mo on O (3−) are left out, since each doesn't hold that charge here, and gives electrons to the conduction band or to distant atoms. Whether a defect holds a charge was tested only in PBEsol or r²SCAN, so a state that is left out might be held with the Fermi level between r²SCAN's band edge and HSE06's. The n-type limit lies beyond r²SCAN's own band edge, so such a state could pin the Fermi level sooner. One of the runs for O on Mo (2+) gave no usable energy, so a cheaper form may have been missed. A hole or an electron in a wide orbital that is made of a band's own states is taken to move with that band's edge from r²SCAN to HSE06. The formation energies above include that change, which is 0.77 eV for Ca on O (2−) and 0.77 eV for Mo on O (2−).", "A self-trapped electron in the perfect crystal, which isn't counted here, costs nothing with the Fermi level 0.70 eV below the conduction-band bottom, so by this method it pins the Fermi level there first.", "The remaining notes are on the crystal's structure and ground state.", "Learned potentials relaxed some other structures of this formula and put them higher, and DFT didn't calculate them, so one may still be lower."]}, "run_times": {"this_property": ["Our DFT code, r²SCAN single point (12 atoms, 75 k-points): 8 s on 4 vCPUs (AMD EPYC).", "Our DFT code, HSE06 single point with band energies (12 atoms, 32 k-points, bands at 2 k-points): 21 s on 16 vCPUs (AMD EPYC).", "Our DFT code, r²SCAN single point with band energies (12 atoms, 128 k-points, bands at 4 k-points): 6 s on 4 vCPUs (AMD EPYC).", "Our DFT code, r²SCAN DFPT Γ-point phonons, permittivity and Born charges with their ground state (12 atoms, 75 k-points, further k-points of its own for the field's response): 16 s on 16 vCPUs (AMD EPYC).", "pydefect, finite-size charge corrections, 142 runs: 1 to 4 s each on 4 vCPUs, summing to 5.8 min.", "Its runs, timed or not, include those on the perfect crystal, and any on an element, but not those behind its hull of competing phases."]}}